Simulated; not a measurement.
{"material": "amorphous SiO₂/largely crystalline HfO₂ with an oxide layer of 75% Ga and 25% Be", "family": "dipole layers between amorphous silica and largely crystalline hafnia", "design": {"dopant": "Be", "codopant": "Ga", "share": 75}, "added_cations_1e14_per_cm2": {"Be": 1.81, "Ga": 5.44}, "method": "Learned potentials made this structure. NEP89 quenched the two films, and PET-MAD relaxed them, and then, with every mass set to 25 u, melted the middle of the stack at 5000 K, held it at 3200 K for 4.5 ps, cooled it to 1400 K in 9 ps and then to 100 K, and relaxed it. r²SCAN at 500 eV (PAW, Γ point, dipole correction) then relaxed it for up to 12 steps, towards 0.12 eV/Å. Atoms tagged 0 stayed where the potentials put them, and those tagged 2 moved as one body. The undoped stacks' and crystalline oxides' values were calculated beforehand in the DFT code, with the same PAW files. A threshold shift is the vacuum step of a blank, which is the same stack with a layer of HfO₂, less this stack's.", "check_against_measurements": "This method missed its check: for six elements, differences between mean shifts were 0.32 V off, where 0.25 was allowed and predicting no change gives 0.44. That supports a large change's direction, and not its size. The other quantities are unchecked. No measured shift was compared for Be. No measured shift was compared for Ga.", "limits": "There is no silicon channel, gate metal or fixed charge, and the layer was put at the interface by hand. The potentials have no explicit long-range electrostatics. PET-MAD's energies favour large dipoles more than r²SCAN's do, so it probably exaggerates differences between layers. The slab's free faces can set its gap. The melt's height is fixed by an assumed volume for each oxide, which the added thickness mostly repeats.", "note": "This is one small glass. Its step scatters from glass to glass by 0.6 to 1.2 V, depending on the layer, so only the mean of many is a prediction. A state's shares are as the DFT code divides it among the atoms, and another division would give other shares.", "zero_of_the_shifts": "The blank only adds HfO₂ to HfO₂, which should shift nothing, yet its vacuum step lies 0.26 ± 0.05 V from that of the stack with no layer, for an unknown cause. So the zero of these shifts is unsure by about that much, and those from the blank were mostly more negative than the measured ones.", "threshold_shift_of_all_cells_V": {"mean": 0.163, "standard_error": 0.08, "cells": 128, "mean_from_the_stack_with_no_layer": 0.428}, "r2SCAN": {"vacuum_step_hafnia_less_silica_eV": -1.062, "slab_gap_eV": 4.278, "highest_filled_state_shares": {"O": 0.95, "Si": 0.0, "Hf": 0.05, "Be": 0.0, "Ga": 0.0}, "lowest_empty_state_shares": {"O": 0.56, "Si": 0.05, "Hf": 0.16, "Be": 0.01, "Ga": 0.22}, "threshold_shift_V": -0.214, "largest_force_left_eV_per_angstrom": 0.077, "dopants": {"Be": {"effective_coordination_number": 3.2, "oxygen_bond_angstrom": 1.569, "share_of_its_oxygens_on_Si": 0.71, "share_of_its_oxygens_on_Hf": 0.29}, "Ga": {"effective_coordination_number": 3.76, "oxygen_bond_angstrom": 1.83, "share_of_its_oxygens_on_Si": 0.71, "share_of_its_oxygens_on_Hf": 0.33}}, "Si_O_Si_bridges": 38, "oxygens_on_one_Si": 20, "O_O_bonds": 0}, "structure_from_the_learned_potentials": {"cell_angstrom": [10.5, 10.5, 28.0], "elements": "O O O O O O Si O Si Si Si O O O O O Si Si Si O O O O O O Si Si Si O O O Si O O O O Si O O O O Si O O O O Si Si O O Si Si O O Si O O O O O Si Si Si Si O O O Si O O O Si O O Hf O O Hf Hf Hf O O O Hf O O O O Hf O O O Hf O O Hf O O O O Hf O Hf O O Hf O O O O O O Hf Hf Hf O Hf Hf O O O Hf Hf O Hf O O O Hf O Hf O O O O O O O O Hf Hf O O Hf O O O Be Ga O Ga Ga Ga O O O O Be O Ga Ga O O", "tags": "0100011001001011101011011001110111101000011011110111000011000001101010102222111211211221221221212221112212222111221111111222111212112121212222111111111111111111111", "positions_angstrom": [[2.609, 7.785, 8.06], [5.074, 6.074, 13.064], [5.663, 5.964, 8.277], [4.306, 8.141, 6.112], [8.296, 1.01, 5.949], [7.675, 7.033, 9.565], [5.539, 0.612, 14.666], [8.242, 5.737, 7.272], [5.286, 4.387, 8.211], [9.331, 3.118, 13.944], [10.488, 8.053, 6.226], [6.395, 3.799, 7.202], [1.041, 2.888, 12.22], [2.153, 3.563, 5.492], [5.056, 3.734, 9.674], [1.077, 9.813, 9.234], [0.199, 4.186, 11.733], [8.825, 5.439, 5.786], [1.284, 8.271, 8.854], [3.838, 4.085, 7.549], [4.093, 1.384, 9.156], [1.546, 5.542, 9.149], [0.274, 1.742, 5.782], [5.828, 4.05, 17.154], [0.235, 9.507, 12.72], [6.728, 1.001, 6.279], [0.624, 3.317, 6.026], [1.15, 9.978, 14.032], [8.067, 3.392, 14.948], [8.926, 9.38, 9.73], [6.477, 1.127, 7.907], [5.401, 0.476, 8.948], [9.473, 4.276, 12.79], [6.034, 0.23, 10.422], [4.529, 8.88, 11.599], [6.797, 8.0, 7.296], [1.064, 3.99, 9.082], [1.538, 8.068, 5.708], [9.853, 0.628, 7.977], [2.889, 5.972, 6.037], [6.051, 10.086, 5.855], [1.952, 6.174, 10.572], [10.158, 1.08, 10.536], [4.785, 4.361, 5.132], [3.899, 2.42, 11.636], [2.306, 3.133, 9.647], [3.822, 2.698, 10.064], [10.081, 10.481, 9.407], [9.567, 6.902, 5.488], [10.332, 3.943, 10.166], [5.888, 9.767, 11.729], [8.291, 8.142, 10.596], [9.976, 4.324, 5.457], [4.895, 9.647, 8.177], [7.15, 6.618, 8.089], [6.222, 2.207, 5.295], [9.442, 7.494, 11.479], [1.329, 7.712, 10.457], [7.487, 4.775, 5.023], [0.604, 3.731, 7.581], [3.409, 4.463, 6.015], [5.507, 8.925, 6.858], [6.265, 3.812, 5.581], [5.197, 6.423, 14.62], [3.526, 6.181, 10.703], [0.049, 7.833, 7.878], [9.317, 1.651, 13.339], [2.859, 7.511, 6.477], [7.117, 8.699, 11.595], [9.984, 9.557, 5.877], [5.822, 0.043, 13.154], [9.77, 0.587, 6.37], [8.908, 3.552, 20.963], [1.916, 8.803, 20.97], [7.159, 10.216, 21.448], [3.659, 1.157, 22.977], [0.215, 4.557, 19.377], [0.251, 0.536, 17.341], [1.859, 3.281, 18.869], [5.41, 2.304, 22.551], [2.249, 7.387, 17.077], [6.387, 5.52, 15.23], [3.664, 8.848, 22.928], [3.388, 8.503, 15.783], [4.135, 0.084, 15.37], [1.912, 6.081, 21.16], [7.162, 6.407, 22.972], [0.216, 2.08, 18.837], [7.16, 4.966, 21.447], [1.911, 3.553, 20.966], [3.736, 9.911, 19.308], [5.414, 3.55, 20.964], [3.66, 10.216, 21.451], [7.218, 7.268, 19.174], [8.91, 8.801, 20.966], [7.15, 5.809, 17.61], [0.162, 6.407, 22.974], [5.409, 0.829, 21.162], [7.161, 1.158, 22.973], [3.606, 2.117, 19.01], [8.856, 8.463, 18.81], [3.798, 6.367, 15.469], [8.91, 2.304, 22.548], [3.662, 3.599, 22.922], [5.022, 9.142, 17.222], [1.913, 7.552, 22.552], [1.911, 0.831, 21.162], [0.16, 1.159, 22.975], [3.663, 6.405, 22.973], [2.054, 4.424, 17.158], [3.481, 7.284, 19.227], [3.704, 4.614, 19.244], [0.161, 10.218, 21.451], [3.661, 4.966, 21.446], [9.082, 3.384, 18.894], [8.992, 9.944, 17.408], [3.697, 0.604, 17.637], [3.442, 5.881, 17.623], [10.427, 3.344, 15.211], [1.979, 1.849, 16.998], [7.068, 9.886, 19.185], [5.412, 7.553, 22.548], [1.911, 2.304, 22.55], [0.16, 8.849, 22.926], [5.306, 8.217, 19.014], [1.812, 0.775, 13.226], [7.138, 4.654, 19.325], [8.911, 0.828, 21.16], [1.751, 8.444, 18.848], [5.409, 8.801, 20.963], [7.418, 0.751, 17.681], [2.116, 9.782, 17.234], [5.412, 6.078, 21.158], [7.345, 2.153, 19.131], [7.158, 8.85, 22.923], [2.937, 3.394, 14.45], [7.161, 3.6, 22.924], [0.025, 7.446, 18.77], [0.158, 3.6, 22.921], [0.161, 4.968, 21.448], [8.912, 7.553, 22.551], [8.912, 6.08, 21.16], [0.392, 0.008, 15.341], [5.488, 3.091, 18.901], [5.555, 2.212, 14.619], [8.991, 2.005, 17.082], [5.308, 6.61, 17.642], [9.082, 3.392, 16.22], [1.738, 3.268, 15.734], [6.807, 0.017, 15.636], [6.262, 3.658, 15.369], [4.526, 7.14, 11.782], [2.72, 2.44, 12.974], [2.186, 8.769, 14.295], [8.77, 4.554, 17.24], [7.842, 7.635, 16.789], [0.307, 9.979, 19.21], [0.146, 8.294, 11.765], [5.435, 8.054, 14.8], [0.15, 1.103, 12.234], [6.593, 8.719, 16.074], [1.19, 5.483, 11.824], [5.522, 1.46, 17.518]]}, "structure_after_r2SCAN": {"cell_angstrom": [10.5, 10.5, 28.0], "elements": "O O O O O O Si O Si Si Si O O O O O Si Si Si O O O O O O Si Si Si O O O Si O O O O Si O O O O Si O O O O Si Si O O Si Si O O Si O O O O O Si Si Si Si O O O Si O O O Si O O Hf O O Hf Hf Hf O O O Hf O O O O Hf O O O Hf O O Hf O O O O Hf O Hf O O Hf O O O O O O Hf Hf Hf O Hf Hf O O O Hf Hf O Hf O O O Hf O Hf O O O O O O O O Hf Hf O O Hf O O O Be Ga O Ga Ga Ga O O O O Be O Ga Ga O O", "tags": "0100011001001011101011011001110111101000011011110111000011000001101010102222111211211221221221212221112212222111221111111222111212112121212222111111111111111111111", "positions_angstrom": [[2.609, 7.785, 8.06], [5.383, 5.911, 12.912], [5.663, 5.964, 8.277], [4.306, 8.141, 6.112], [8.296, 1.01, 5.949], [7.726, 6.994, 9.546], [5.884, 0.381, 14.662], [8.242, 5.737, 7.272], [5.286, 4.387, 8.211], [9.655, 2.848, 13.957], [10.488, 8.053, 6.226], [6.395, 3.799, 7.202], [1.251, 2.747, 12.206], [2.153, 3.563, 5.492], [5.102, 3.728, 9.664], [1.125, 9.789, 9.211], [0.359, 4.026, 11.746], [8.825, 5.439, 5.786], [1.292, 8.246, 8.852], [3.838, 4.085, 7.549], [4.126, 1.376, 9.112], [1.584, 5.5, 9.14], [0.274, 1.742, 5.782], [6.243, 3.806, 17.102], [0.54, 9.305, 12.695], [6.728, 1.001, 6.279], [0.624, 3.317, 6.026], [1.539, 9.747, 13.954], [8.423, 3.056, 15.002], [9.01, 9.328, 9.717], [6.477, 1.127, 7.907], [5.423, 0.457, 8.946], [9.665, 4.042, 12.836], [6.07, 0.173, 10.402], [4.629, 8.772, 11.567], [6.797, 8.0, 7.296], [1.113, 3.945, 9.077], [1.538, 8.068, 5.708], [9.853, 0.628, 7.977], [2.889, 5.972, 6.037], [6.051, 10.086, 5.855], [2.007, 6.114, 10.565], [10.257, 1.008, 10.564], [4.785, 4.361, 5.132], [4.066, 2.345, 11.581], [2.372, 3.111, 9.639], [3.89, 2.674, 10.038], [10.132, 10.457, 9.393], [9.567, 6.902, 5.488], [10.422, 3.837, 10.19], [5.981, 9.67, 11.68], [8.384, 8.079, 10.569], [9.976, 4.324, 5.457], [4.895, 9.647, 8.177], [7.15, 6.618, 8.089], [6.222, 2.207, 5.295], [9.517, 7.423, 11.462], [1.367, 7.649, 10.437], [7.487, 4.775, 5.023], [0.604, 3.731, 7.581], [3.409, 4.463, 6.015], [5.507, 8.925, 6.858], [6.265, 3.812, 5.581], [5.598, 6.174, 14.48], [3.575, 6.143, 10.717], [0.049, 7.833, 7.878], [9.625, 1.38, 13.365], [2.859, 7.511, 6.477], [7.211, 8.624, 11.55], [9.984, 9.557, 5.877], [6.018, -0.105, 13.116], [9.77, 0.587, 6.37], [9.407, 3.183, 20.905], [2.414, 8.434, 20.912], [7.657, 9.848, 21.39], [4.157, 0.788, 22.919], [0.698, 4.214, 19.318], [0.716, 0.215, 17.31], [2.334, 2.956, 18.814], [5.909, 1.935, 22.493], [2.722, 7.076, 17.018], [6.777, 5.24, 15.046], [4.162, 8.479, 22.87], [3.797, 8.229, 15.713], [4.507, -0.172, 15.383], [2.41, 5.712, 21.102], [7.66, 6.038, 22.914], [0.696, 1.74, 18.81], [7.658, 4.597, 21.389], [2.409, 3.184, 20.908], [4.24, 9.571, 19.25], [5.912, 3.181, 20.906], [4.158, 9.847, 21.394], [7.719, 6.934, 19.124], [9.408, 8.432, 20.908], [7.629, 5.517, 17.575], [0.66, 6.038, 22.917], [5.907, 0.46, 21.105], [7.659, 0.789, 22.915], [4.07, 1.787, 18.969], [9.33, 8.155, 18.741], [4.237, 6.107, 15.384], [9.408, 1.935, 22.49], [4.16, 3.23, 22.864], [5.466, 8.83, 17.137], [2.411, 7.183, 22.494], [2.409, 0.462, 21.104], [0.658, 0.79, 22.917], [4.161, 6.036, 22.915], [2.525, 4.133, 17.124], [3.966, 6.951, 19.156], [4.211, 4.286, 19.177], [0.659, 9.849, 21.393], [4.159, 4.597, 21.389], [9.557, 3.05, 18.843], [9.459, 9.641, 17.341], [4.162, 0.292, 17.6], [3.941, 5.574, 17.554], [10.798, 3.077, 15.178], [2.421, 1.56, 16.954], [7.539, 9.553, 19.113], [5.91, 7.184, 22.49], [2.409, 1.935, 22.492], [0.658, 8.48, 22.868], [5.784, 7.905, 18.937], [2.124, 0.572, 13.118], [7.607, 4.322, 19.269], [9.409, 0.459, 21.102], [2.22, 8.099, 18.787], [5.907, 8.432, 20.906], [7.873, 0.438, 17.616], [2.574, 9.47, 17.188], [5.91, 5.709, 21.1], [7.816, 1.823, 19.063], [7.656, 8.481, 22.865], [3.264, 3.186, 14.414], [7.659, 3.232, 22.867], [0.488, 7.122, 18.688], [0.656, 3.231, 22.864], [0.659, 4.599, 21.39], [9.41, 7.184, 22.494], [9.41, 5.711, 21.103], [0.841, -0.244, 15.298], [5.948, 2.785, 18.843], [5.871, 1.975, 14.632], [9.467, 1.693, 17.053], [5.798, 6.324, 17.56], [9.49, 3.071, 16.209], [2.106, 2.994, 15.724], [7.192, -0.253, 15.55], [6.63, 3.414, 15.319], [4.668, 7.032, 11.767], [2.938, 2.281, 12.939], [2.606, 8.554, 14.202], [9.224, 4.245, 17.206], [8.268, 7.359, 16.721], [0.782, 9.632, 19.161], [0.278, 8.14, 11.733], [5.859, 7.799, 14.686], [0.417, 0.885, 12.206], [7.03, 8.429, 15.963], [1.265, 5.391, 11.812], [5.979, 1.168, 17.468]]}, "run_times": ["melt and quench of 2 cells with the learned potential PET-MAD, 64 runs (163 atoms): 2,956 to 6,486 s each on 4 vCPUs (AMD EPYC).", "r²SCAN relaxation, 128 runs (163 atoms): 114 to 1,093 s each on 16 vCPUs (AMD EPYC, Intel Xeon).", "HSE06 single point, 4 runs (163 atoms): 380 to 1,127 s each on 16 vCPUs (AMD EPYC, Intel Xeon)."]}